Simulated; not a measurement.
{"formula": "ThCoSb", "space_group": "F-43m", "property": "band gap under pressure", "method": {"name": "r²SCAN, from cells of slightly less and more volume with the shape and atoms relaxed, at 0 K", "program": "dft", "known_error": "In our tests of r²SCAN on nine mostly stiff crystals without moments, the gap's dE/d ln V was on average 1.0 eV from the measured one and its dE/dP 7 meV per GPa, though a soft crystal's error per GPa can be many times that."}, "notes": ["The slopes leave out spin–orbit coupling, which can change them.", "The remaining notes are on the crystal's structure and ground state.", "r²SCAN puts the magnetic metals Cr, Fe and Co too low in energy beside many of their compounds, so one that has been made can seem unstable, most of all where that element is among its competing phases."], "caution": "Some of these results are doubtful; see the notes after them.", "values": {"gap_slope_with_pressure_meV_per_GPa": 1.1, "gap_slope_with_log_volume_eV": -0.12, "least_direct_gap_slope_with_log_volume_eV": 0.71, "hydrostatic_bulk_modulus_GPa": 117}, "structure": {"cell": {"a": 6.5}, "sites": [["Th", "4a", 0, 0, 0], ["Co", "4c", 0.25, 0.25, 0.25], ["Sb", "4b", 0.5, 0.5, 0.5]], "relaxed_in": "r²SCAN", "starting_structure": "a calculated one from the Alexandria database"}, "ground_state": {"method": "r²SCAN", "program": "dft", "energy_above_hull_meV_per_atom": 46, "band_gap_eV": 0.77, "band_gap_with_spin_orbit_eV": 0.67, "magnetic_order": "none"}, "notes_on_the_results": {"notes": ["With 2% less and more volume (steps of 0.02 in ln V), and the shape and atoms relaxed, the pressure changes by +2.44 and −2.23 GPa, which is a bulk modulus of 117 GPa.", "The r²SCAN gap changes by +2 meV when squeezed and by −3 meV when stretched, so dE/d ln V is −0.12 eV and dE/dP is 1.1 meV per GPa.", "The least direct gap changes by −16 meV when squeezed and by +13 meV when stretched, so its dE/d ln V is 0.71 eV and its dE/dP is −6.1 meV per GPa.", "A slope of under 1 eV in the volume is within the method's error, so even its sign is unsure.", "The remaining notes are on the crystal's structure and ground state.", "Without spin–orbit coupling, a narrow gap in r²SCAN of a compound of Sb, Te, Hg or Tl can be too wide as well as too narrow."]}, "run_times": {"this_property": ["r²SCAN relaxation in a fixed cell, 3 runs (3 atoms, 8×8×8 k-mesh, 1 step): 8 to 11 s each on 4 vCPUs (Intel Xeon), summing to 30 s.", "r²SCAN single point with band energies, 3 runs (3 atoms, 7×7×7 k-mesh, bands at 33 k-points): 7 s each on 4 vCPUs (Intel Xeon), summing to 21 s.", "Together these used 3.4 vCPU-minutes."]}}